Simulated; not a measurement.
{"formula": "Rb2NpBr4Cl2", "space_group": "C2/m", "property": "electric field gradients and quadrupole couplings", "method": {"name": "r²SCAN+U (U = 1 eV on Np)", "program": "dft", "known_error": "In our tests on 74 crystals, none a known magnet or with a U, 83 quadrupole couplings lay typically 10% from the measured ones, but small ones can be far off, and in four salts with nearly degenerate d orbitals Fe's Mössbauer splittings were mostly 1.6 to 3 times too large."}, "notes": ["The gradients are for atoms at rest. Vzz is the tensor's principal value of largest size. A coupling is the size of eQVzz/h, for the isotope's tabulated quadrupole moment Q (Stone, IAEA, INDC(NDS)-0833, 2021).", "Spin–orbit coupling is left out, which can move the gradients at and beside Np. In our tests it moved some heavy elements' by next to nothing, and Bi's in Bi₂Se₃ by over half.", "The gradients are those of the magnetic state, whose order, uneven filling of the orbitals or slight distortion can give a site a gradient or an asymmetry that the structure's symmetry forbids. Where it makes a site's atoms differ, the largest is given. An NQR line leaves out the hyperfine field of that order, which would split it.", "The remaining notes are on the crystal's structure and ground state.", "The ground state's moments on neptunium are the spins alone, without the orbital moments that spin–orbit coupling brings. The real moments on neptunium, and their order, may be quite different, or they may vanish.", "With spin–orbit coupling a gap in r²SCAN+U is usually too narrow, so it needn't be nearer the real one than the gap without.", "r²SCAN+U can choose the wrong magnetic order, or give one to a crystal that really has none."], "caution": "The crystal's structure or ground state is in some doubt; see the notes after the results.", "structure": {"cell": {"a": 12.852, "b": 7.76, "c": 6.337, "beta": 96.49}, "sites": [["Rb", "4i", 0.3383, 0, 0.7216], ["Np", "2a", 0, 0, 0], ["Br", "8j", 0.0983, 0.2569, 0.7899], ["Cl", "4i", 0.1572, 0, 0.2938]], "relaxed_in": "r²SCAN+U (U = 1 eV on Np)", "starting_structure": "a calculated one from the Alexandria database"}, "values": {"sites": {"Rb": {"Vzz_1e21_V_per_m2": -1.39, "asymmetry": 0.02, "isotope": "87Rb", "quadrupole_coupling_size_MHz": 4.48, "highest_NQR_line_MHz": 2.24}, "Np": {"Vzz_1e21_V_per_m2": null}, "Br": {"Vzz_1e21_V_per_m2": 10.4, "asymmetry": 0.35, "isotope": "79Br", "quadrupole_coupling_size_MHz": 77.6, "highest_NQR_line_MHz": 39.6}, "Cl": {"Vzz_1e21_V_per_m2": 5.0, "asymmetry": 0.54, "Vzz_axis": "towards a neighbouring Np", "isotope": "35Cl", "quadrupole_coupling_size_MHz": 9.87, "highest_NQR_line_MHz": 5.17}}}, "ground_state": {"method": "r²SCAN+U", "program": "dft", "energy_above_hull_meV_per_atom": 6, "magnetic_order": "antiferromagnetic", "kind_of_order_is_decided_in_this_method": false}, "notes_on_the_results": {"notes": ["In 10²¹ V/m², Vzz comes out as −15.4 (asymmetry 0.21) at Np. That isn't given as a value, since the f shell may be partly filled, and this calculation can't be relied on for which of its orbitals are filled.", "By Löwdin's projections, Cl's p orbital along the axis of Vzz holds 1.74 electrons, and the two across it 1.86 each on average. These counts move charge from anions to cations, so they compare only between sites with like neighbours, and to about 0.03 electron. In our tests an imbalance of under 0.2 electron followed the gradient poorly.", "The remaining notes are on the crystal's structure and ground state.", "The magnetic order is undecided, since the lowest states are too close to rank with confidence.", "The gap depends on the order: in r²SCAN+U and on the same k-points, another state, with a net moment of 3.0 μB per formula unit, has a gap that is 0.19 eV narrower.", "The electrons with a U may settle in several states, and this is the lowest that a search found in this cell."]}, "run_times": {"this_property": ["r²SCAN+U single point with electric field gradients (18 atoms, 72 k-points, spin-polarised): 2.8 min on 16 vCPUs (Intel Xeon).", "r²SCAN+U single point (18 atoms, 72 k-points, spin-polarised): 72 s on 16 vCPUs (AMD EPYC).", "Together these used 64 vCPU-minutes."]}}